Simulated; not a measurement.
{"material": "amorphous La₈₃Zr₁₇ oxide", "nominal_atomic_percent": {"La": 32.11, "O": 61.32, "Zr": 6.58}, "how_its_cells_were_made": "The learned potential PET-MAD-S 1.6 cooled 6 melts of about 100 atoms (starting temperature 3400 to 4200 K) at 75 to 92 K/ps, with its pressure corrected to DFT's, to 45% of their starting temperature, and then to 300 K in a few ps. VASP, in r²SCAN+rVV10 without spin, then relaxed each glass's atoms and volume at 0 K. Springs kept the hot anions from pairing. So fast a quench leaves more disorder than a real glass has, and the composition may really crystallise or unmix.", "cell": "Number 3 of 6. One cell's values scatter about the glass's.", "atoms_in_the_cell": {"La": 32, "O": 62, "Zr": 7}, "structure": {"method": "A learned potential's quench, last relaxed in r²SCAN+rVV10 by our DFT code.", "cubic_cell_side_angstrom": 11.765, "positions_angstrom": {"La": [[7.7, 6.51, 4.55], [8.65, 10.14, 3.56], [4.39, 10.13, 8.1], [10.81, 11.59, 11.74], [5.03, 3.85, 11.24], [11.32, 7.42, 11.71], [6.61, 0.49, 6.47], [3.32, 9.0, 0.05], [0.01, 2.05, 7.68], [9.08, 2.89, 5.35], [3.36, 1.63, 8.79], [10.27, 5.54, 8.17], [10.29, 10.9, 6.38], [1.95, 11.19, 5.53], [5.91, 6.83, 1.49], [8.68, 4.19, 11.27], [2.42, 0.75, 0.72], [0.36, 3.32, 10.99], [8.3, 1.66, 1.95], [6.85, 6.91, 9.64], [2.28, 5.38, 1.57], [1.46, 4.82, 5.7], [2.35, 5.83, 9.51], [5.24, 0.05, 3.07], [3.76, 8.08, 4.11], [5.76, 3.82, 3.35], [8.61, 1.23, 9.37], [1.09, 10.45, 9.36], [0.72, 2.03, 3.5], [11.28, 7.64, 4.63], [5.78, 0.14, 11.18], [5.16, 5.08, 6.91]], "O": [[0.2, 6.65, 6.84], [3.88, 4.13, 4.88], [9.82, 1.86, 0.19], [2.19, 9.89, 3.43], [7.7, 8.24, 2.32], [4.66, 2.83, 7.26], [10.75, 5.06, 0.75], [8.36, 10.84, 10.76], [1.81, 2.46, 5.84], [3.5, 10.84, 10.11], [7.16, 2.34, 10.97], [6.17, 8.89, 8.49], [6.03, 8.71, 11.71], [3.08, 1.05, 3.75], [9.89, 9.92, 1.38], [6.71, 6.91, 6.66], [7.22, 4.32, 5.3], [4.25, 11.05, 1.15], [6.47, 10.05, 5.49], [5.91, 1.87, 1.88], [11.5, 0.78, 5.56], [7.26, 11.1, 1.64], [10.26, 3.02, 9.39], [10.54, 11.4, 8.88], [0.27, 0.16, 2.06], [8.76, 1.47, 7.08], [0.93, 0.96, 10.68], [8.24, 4.16, 2.25], [0.57, 4.59, 3.41], [8.74, 8.13, 10.95], [1.62, 3.37, 8.76], [8.94, 8.53, 5.36], [6.78, 5.5, 11.59], [1.71, 0.24, 7.82], [11.04, 9.96, 4.1], [8.31, 0.57, 4.23], [11.1, 9.11, 10.11], [0.09, 7.85, 2.3], [8.9, 7.93, 8.21], [4.06, 0.26, 6.44], [0.51, 9.52, 6.77], [4.85, 5.42, 9.33], [2.46, 8.42, 8.82], [10.24, 2.68, 3.24], [5.67, 1.81, 4.67], [3.25, 9.22, 6.16], [1.88, 7.14, 4.83], [4.09, 1.71, 11.01], [10.91, 3.89, 6.45], [2.65, 4.42, 11.27], [2.98, 6.1, 7.12], [9.87, 5.83, 4.12], [5.93, 0.33, 8.78], [4.52, 4.76, 1.57], [11.66, 5.72, 9.95], [8.32, 10.51, 7.7], [8.28, 5.18, 9.24], [1.19, 10.04, 0.39], [5.56, 6.43, 3.8], [3.72, 7.58, 1.86], [1.87, 7.08, 11.58], [1.42, 2.8, 1.37]], "Zr": [[3.79, 2.17, 5.47], [7.44, 8.81, 6.86], [7.91, 9.37, 0.57], [10.36, 4.6, 2.65], [0.48, 9.87, 2.4], [1.86, 7.92, 6.95], [9.3, 9.52, 9.39]]}}, "density": {"method": "The volume that VASP's r²SCAN+rVV10 gave after the learned potential's quench.", "known_error": "It was 4% from the measured density (root mean square) in 45 oxide glasses and dense films.", "g_per_cm3": 6.19}, "thermal_conductivity": {"method": "Calculated by the harmonic theory of Allen and Feldman, in r²SCAN+rVV10 without spin, by our plane-wave PAW DFT code. That relaxed the cell's atoms again at its volume, to 0.003 eV/Å, and found its force constants by perturbation theory, at 500 eV and Γ. They were interpolated to 4×4×4 wavevectors, with the long-ranged forces of the Born charges. A mode's diffusivity sums its couplings to the others by the heat flux, and we gave that sum's delta function a Gaussian's standard deviation of 0.83 meV, which is four spacings of the lower half of the modes. The modes have Bose–Einstein statistics, and the structure is frozen at every temperature. Anharmonicity, the long free paths of sound waves, any electrons' heat and a film's interfaces are left out.", "known_error": "It usually reads low, and it failed its check on films. For about 55 bulk oxide glasses at room temperature, it gave a median 0.8 of the measured value, and 0.65 to 1.1 for eight in ten. About a quarter of those were measured as diffusivities, which we multiplied by our own heat capacities. For 19 oxide and nitride films the median was 0.8 too, but that range was 0.5 to 1.6, and it predicted the changes between one laboratory's films no better than assuming none. In–Zn and In–Ga–Zn oxides read 0.45 to 0.75, and no oxide of Hf or Zr could be checked. Other temperatures are nearly unchecked, and the cold values can be much lower still, as Si₃N₄'s was at 100 K.", "at_300_k_w_per_m_k": 0.753, "along_x_y_and_z_at_300_k_w_per_m_k": [0.755, 0.713, 0.792], "by_temperature_w_per_m_k": {"100 K": 0.438, "150 K": 0.574, "200 K": 0.661, "250 K": 0.717, "300 K": 0.753, "400 K": 0.796, "500 K": 0.818, "600 K": 0.831}}, "dielectric_response": {"method": "Perturbation theory in r²SCAN+rVV10 by our DFT code, on a shifted 2×2×2 mesh, with the ions' part from the harmonic modes at Γ. One soft mode can dominate that part in a cell.", "known_error": "These weren't themselves checked against measurements. In 356 oxide cells both constants were a median 2% above those of a method in VASP, whose static constant erred by about 25% against measured oxides. That one was 1.6 to 1.8 times too high for five of nine films with much La or Zr, and only 0.4 to 0.6 of the four highest measured constants, those of Nb₂O₅, SrTa₂O₆, LaLuO₃ and a bismuth borate.", "electronic_dielectric_constant": 4.4, "static_dielectric_constant": 29.7, "mean_born_charges_e": {"La": 4.11, "O": -2.66, "Zr": 4.77}}, "run_times": ["r²SCAN+rVV10 relaxation, perturbation theory with a field and Allen–Feldman sums in our DFT code (101 atoms): 735 s on 16 vCPUs (AMD EPYC)."]}